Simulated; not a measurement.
{"property": "formation energy and charge levels of a defect in a 2D semiconductor or insulator", "host": "monolayer MoSe₂ (2H)", "formula": "MoSe2", "defect": "an adatom of Ca", "symbol": "Ca_ad", "series": ["Adatoms on monolayer MoSe₂, with what is put in changing", "Monolayers with Ca as an adatom, with the host changing"], "method": "Plane-wave PAW DFT in our DFT code, on a free-standing monolayer that repeats only in its plane, with no symmetry and no vibrations. r²SCAN+rVV10 made 89 rough relaxations in a cell of 48 sites at one k-point, from different sites, remade bonds, random moves and net spins, and from the lowest neutral shapes among 120 relaxations in a learned potential. The search had no starts from the learned potential PET-MAD. In 3,051 other cases its starts gave a neutral form over 0.1 eV (4% of a typical gap) below the other first starts' in 1.0%, and such a form of another defect in 2.4%. That test covered only neutral states. r²SCAN+rVV10 relaxed the lowest few at each charge in the main cell of 108 sites at Γ, and HSE06, which has no dispersion here, relaxed the lowest few of those, and each charge's shape at the next. r²SCAN+rVV10 also tried HSE06's lowest. rev-vdW-DF2 relaxed only r²SCAN+rVV10's lowest, or failing that HSE06's. Each of these three functionals has its own lattice, which is held. Forces were brought under 0.025 eV/Å. The charges from −2 to +2 were tried. The screened hybrid is a single point on HSE06's structure. It is r²SCAN with a share of exact exchange that follows the sheet's calculated screening, from 6% at short range to 100% at long range. Spin–orbit coupling is only in the values that name it, which are single points with any moment along the normal. Each listed charge's lowest state in the main cell was tested by our DFT code's search for lower electronic states. A charged cell is corrected to a lone defect by our own form of the dielectric-slab correction (after Komsa and others, Phys. Rev. X 4, 031044), with r²SCAN+rVV10's static polarisabilities and the far atoms' potentials.", "lab_check_and_known_error": "This kind missed its lab check for levels, sites and ionisation energies, and passed it for the type of doping. The levels were measured by tunnelling in Mo and W dichalcogenides on substrates, while these sheets are free, and are themselves uncertain by 0.1 to 0.35 eV. With spin–orbit shifts added, HSE06's one-electron levels missed 21 measured depths by 0.30 eV on average (14% of the gap, against a mark of 10%), mostly by being shallower, and ordered 87% of clearly different pairs rightly. Its charge transition levels missed 12 by 0.29 eV (15%), the screened hybrid's by 0.27 (14%), and both ordered only 55% rightly. HSE06 had the measured type of doping in 24 of 26 cases, and the site, shape or spin in 10 of 14, some of them measured on thicker crystals, and two hosts' ionisation energies missed by 3% on average. Before doubtful measurements were set aside those were 25 of 29, 10 of 15 and, for three hosts, 6%. No formation energy was checked against a measurement. In r²SCAN+rVV10, and mostly in Mo and W dichalcogenides, a cell about twice as large moved formation energies and levels by 0.02 eV on average (under 1% of the mean energy or gap), though a shallow carrier's can move by 0.2. In that functional VASP repeated 49 formation energies to 0.02 eV on average (0.7% of their mean size), and 99 levels to under 0.01 eV (0.3% of the gap). In 59 cases from across this kind, a search with three times the starts found an HSE06 state that was over 0.1 eV lower (4% of a typical gap) at 10 of 195 charges, by up to 0.85 eV, though at none in a Mo or W dichalcogenide.", "definitions": "A defect counts as named while its guests stay near their sites and no other atom leaves its own by most of a bond. Other defects of the same atoms, such as swaps, weren't searched in full. Charge transition levels are thermodynamic, between the lowest shapes and spins found at each charge, and include the weakly screened energy of charging a sheet in vacuum. Of the band gaps, only the screened hybrid's and G₀W₀'s have that energy too, so a level just beyond another method's edge (a negative depth) can be inside a free sheet's gap. The screened hybrid's depths can be a few tenths of an eV too large, as its gap is mostly wider than G₀W₀'s and lacks spin–orbit coupling. A substrate or a dielectric would narrow the gap, and make donors and acceptors shallower. A carrier spreads over the cell if its mean weight on the outer half of the atoms is over 60% of that on all. A charge that is only such a carrier isn't counted, and a method that doesn't hold a charge has no value for its levels. A defect that is positive at mid-gap acts as a donor, and one that is negative as an acceptor, while a neutral one may still be a deep trap. There two charges are given where a level lies within 0.1 eV, and a neutral defect's spread carrier counts as given up. The screening length is 2π times the in-plane polarisability. One-electron levels are Kohn–Sham eigenvalues above that method's valence band, aligned by the far atoms with no charge correction. They're among the ten bands on either side of the last filled one, less those that spread over the cell. Without spin or spin–orbit coupling each holds two electrons. HSE06's solid reservoirs have r²SCAN+rVV10's cells, which are scaled to its own minimum unless they hold layers, chains or molecules. In a limit that is rich in one of the host's elements, the monolayer sets the other's, and no further compound is considered. A method in which the monolayer is unstable against its elements has no such limits. Heights count from the bent sheet, and nearest atoms are in Å from the defect's middle, with z along the normal. Moments are Hirshfeld's. A small v is a vacancy.", "notes": ["Ca_ad(0) is counted, in r²SCAN+rVV10 and the runs that start from it, with a net spin of 0 μB.", "Ca_ad(0) has another spin within 0.05 eV in HSE06, so its spin is undecided.", "Ca_ad(-1) has opposed moments in HSE06, which favours them, so it may be a broken-symmetry stand-in for the true spin state. Its largest moment is 0.7 μB there, and 0.7 in r²SCAN+rVV10.", "Ca_ad(-1) ended with other moments in rev-vdW-DF2 than it started with.", "In HSE06 the level to the charge -2 lies well inside the conduction band, and isn't listed.", "In the screened hybrid the charge -1 is stable over less than 0.15 eV, which is within the method's error."], "host_values": {"lattice_constants_Å": {"HSE06": [3.281], "r²SCAN+rVV10": [3.304], "rev-vdW-DF2": [3.304]}, "bonds_in_HSE06_Å": {"Mo–Se": [2.51]}, "band_gap_eV": {"HSE06": 1.98, "screened hybrid": 2.44, "r²SCAN+rVV10": 1.57, "rev-vdW-DF2": 1.49, "r²SCAN+rVV10 with spin–orbit coupling": 1.46, "G₀W₀ from r²SCAN, on HSE06's structure": 2.18}, "valence_band_from_the_vacuum_eV": {"HSE06": -5.72, "screened hybrid": -5.99, "r²SCAN+rVV10": -5.58, "rev-vdW-DF2": -5.53, "r²SCAN+rVV10 with spin–orbit coupling": -5.48}, "static_screening_length_in_r²SCAN+rVV10_Å": 49.5, "carriers_trapped_by_the_perfect_sheet": {"about": "In the same cells and methods, the sheet with no defect was searched for a pair of holes or of electrons that traps itself, from joined atoms and broken bonds, and in HSE06 for a single carrier, from a few distortions. A positive depth means that they are lower trapped than in the band, and a negative one that the state is metastable. No barrier to trapping was calculated, and none of this was checked against a measurement.", "states": [{"carriers": "an electron", "structure_in_HSE06": "No bond is made or broken. The largest moment is 0.53 μB, on Mo.", "transition": "(0/-1)", "below_the_conduction_band_eV": {"HSE06": -0.29, "screened hybrid": -0.07}}]}, "formation_energy_eV_per_formula_unit": {"HSE06": -2.31, "r²SCAN+rVV10": -2.05, "rev-vdW-DF2": -1.85}}, "formation_energy_when_neutral_eV": {"caution": "Some of these results are doubtful; see the notes after them.", "from fcc Ca": {"HSE06": 0.93, "r²SCAN+rVV10": 0.7, "rev-vdW-DF2": 0.64}, "notes_on_the_results": {"caution": ["At the charge 0, r²SCAN+rVV10 has another shape or spin than HSE06, and rev-vdW-DF2 starts from that."]}}, "energy_released_as_the_free_neutral_atom_joins_the_sheet_eV": {"HSE06": 0.87, "r²SCAN+rVV10": 1.51, "rev-vdW-DF2": 1.22}, "charge_with_the_Fermi_level_at_mid_gap": {"HSE06": "+1", "screened hybrid": "+1", "r²SCAN+rVV10": "+1", "rev-vdW-DF2": "+1"}, "charges_stable_within_the_gap": {"HSE06": [2, 1, 0], "screened hybrid": [2, 1, 0, -1]}, "charge_transition_levels": [{"transition": "(+2/+1)", "from_the_vacuum_eV": {"HSE06": -5.18, "screened hybrid": -5.18, "r²SCAN+rVV10": -5.18, "rev-vdW-DF2": -5.45, "r²SCAN+rVV10 with spin–orbit coupling": -5.18}, "above_the_valence_band_eV": {"HSE06": 0.54, "screened hybrid": 0.81, "r²SCAN+rVV10": 0.4, "rev-vdW-DF2": 0.08, "r²SCAN+rVV10 with spin–orbit coupling": 0.3}, "below_the_conduction_band_eV": {"HSE06": 1.43, "screened hybrid": 1.63, "r²SCAN+rVV10": 1.17, "rev-vdW-DF2": 1.41, "r²SCAN+rVV10 with spin–orbit coupling": 1.16}}, {"transition": "(+1/0)", "caution": "Some of these results are doubtful; see the notes after them.", "from_the_vacuum_eV": {"HSE06": -4.39, "screened hybrid": -4.37, "r²SCAN+rVV10": -4.48, "rev-vdW-DF2": -4.53, "r²SCAN+rVV10 with spin–orbit coupling": -4.48}, "above_the_valence_band_eV": {"HSE06": 1.33, "screened hybrid": 1.62, "r²SCAN+rVV10": 1.1, "rev-vdW-DF2": 1.0, "r²SCAN+rVV10 with spin–orbit coupling": 1.0}, "below_the_conduction_band_eV": {"HSE06": 0.64, "screened hybrid": 0.82, "r²SCAN+rVV10": 0.47, "rev-vdW-DF2": 0.49, "r²SCAN+rVV10 with spin–orbit coupling": 0.46}, "notes_on_the_results": {"caution": ["At the charge 0, r²SCAN+rVV10 has another shape or spin than HSE06, and rev-vdW-DF2 starts from that."]}}, {"transition": "(0/-1)", "from_the_vacuum_eV": {"HSE06": -3.59, "screened hybrid": -3.57, "r²SCAN+rVV10": -3.69, "rev-vdW-DF2": -3.68, "r²SCAN+rVV10 with spin–orbit coupling": -3.68}, "above_the_valence_band_eV": {"HSE06": 2.13, "screened hybrid": 2.42, "r²SCAN+rVV10": 1.89, "rev-vdW-DF2": 1.85, "r²SCAN+rVV10 with spin–orbit coupling": 1.8}, "below_the_conduction_band_eV": {"HSE06": -0.15, "screened hybrid": 0.02, "r²SCAN+rVV10": -0.32, "rev-vdW-DF2": -0.36, "r²SCAN+rVV10 with spin–orbit coupling": -0.33}, "notes_on_the_results": {"caution": ["In HSE06 and the screened hybrid the perfect sheet's own level for trapped electrons is deeper than this one or within 0.2 eV of it, so in this step the defect holds them little better, if at all. At the charge 0, r²SCAN+rVV10 has another shape or spin than HSE06, and rev-vdW-DF2 starts from that."]}}], "agreement_of_the_methods": "HSE06, r²SCAN+rVV10 and rev-vdW-DF2 agree on the sign of the formation energy from the elements, and span 0.29 eV, or 31% of the largest. HSE06, screened hybrid, r²SCAN+rVV10 and rev-vdW-DF2 agree on its charge at mid-gap. From the vacuum, the 4 functionals' (+2/+1) levels span 0.27 eV, or 14% of HSE06's gap. From the vacuum, the 4 functionals' (+1/0) levels span 0.16 eV, or 8% of HSE06's gap. From the vacuum, the 4 functionals' (0/-1) levels span 0.12 eV, or 6% of HSE06's gap.", "states": [{"charge": 2, "method": "HSE06", "net_spin_μB": 0, "structure": "One Ca lies 1.98 Å beyond the sheet's outer plane of atoms, in line with a site of Mo along the normal, with 3 Se at 2.78 Å and 1 Mo at 3.58 Å.", "Bader_charges_e": ["Ca +1.57"], "one_electron_levels_in_the_gap_eV": {"HSE06": ["1.73: empty, 50% on Mo, 30% on Se, 20% on Ca", "1.93 (×2): empty, 49% on Mo, 38% on Se, 12% on Ca"], "r²SCAN+rVV10 with spin–orbit coupling": ["1.29 (×2): empty", "1.39 (×4): empty", "1.44 (×2): empty"]}, "charge_correction_eV": 3.63, "nearest_atoms": ["Ca 0.00 0.00 3.68", "Se 0.00 1.96 1.71", "Se 1.70 -0.98 1.71", "Se -1.70 -0.98 1.71", "Mo 0.00 0.00 0.10"], "next_states_found": [{"higher_by_eV": {"HSE06": 0.12}, "net_spin_μB": 0, "structure": "One Ca lies 1.95 Å beyond the sheet's outer plane of atoms, in a hollow, with 3 Se at 2.77 Å."}]}, {"charge": 1, "method": "HSE06", "net_spin_μB": 1, "structure": "One Ca lies 2.04 Å beyond the sheet's outer plane of atoms, in line with a site of Mo along the normal, with 3 Se at 2.82 Å and 1 Mo at 3.63 Å.", "largest_moments_μB": ["Mo 0.34", "Ca 0.27"], "Bader_charges_e": ["Ca +1.38"], "one_electron_levels_in_the_gap_eV": {"HSE06": ["1.42: up, filled, 48% on Mo, 27% on Se, 26% on Ca", "1.89: up, empty, 68% on Mo, 18% on Se, 14% on Ca", "1.97: down, empty, 62% on Mo, 25% on Se, 13% on Ca"], "r²SCAN+rVV10 with spin–orbit coupling": ["1.08: filled", "1.44: empty"]}, "charge_correction_eV": 1.01, "nearest_atoms": ["Ca 0.00 0.00 3.74", "Se 1.70 -0.98 1.71", "Se -1.70 -0.98 1.71", "Se 0.00 1.97 1.71", "Mo 0.00 0.00 0.11"], "next_states_found": [{"higher_by_eV": {"HSE06": 0.12}, "net_spin_μB": 1, "structure": "One Ca lies 1.87 Å beyond the sheet's outer plane of atoms, in a hollow, with 3 Se at 2.70 and 2.73 (×2) Å. Its moments are opposed (a broken-symmetry state), so this isn't a true gap between multiplets."}]}, {"charge": 0, "method": "HSE06", "net_spin_μB": 2, "structure": "One Ca lies 2.09 Å beyond the sheet's outer plane of atoms, in line with a site of Mo along the normal, with 3 Se at 2.83 and 2.89 (×2) Å and 1 Mo at 3.69 Å.", "largest_moments_μB": ["Mo 0.58", "Mo 0.57", "Ca 0.57", "Mo -0.26", "Mo 0.10", "Mo -0.06", "Mo -0.06"], "Bader_charges_e": ["Ca +1.12"], "one_electron_levels_in_the_gap_eV": {"HSE06": ["1.17: up, filled, 68% on Mo, 31% on Se", "1.44: up, filled, 54% on Ca, 25% on Mo, 21% on Se", "0.15: down, filled, 72% on Mo, 28% on Se"], "r²SCAN+rVV10 with spin–orbit coupling": ["1.21: filled", "1.35: filled"]}, "nearest_atoms": ["Ca 0.00 0.00 3.78", "Se 0.00 1.88 1.66", "Se 1.69 -1.08 1.70", "Se -1.69 -1.08 1.70", "Mo 0.00 -0.12 0.09"], "next_states_found": [{"higher_by_eV": {"HSE06": 0.01}, "net_spin_μB": 0, "structure": "One Ca lies 2.07 Å beyond the sheet's outer plane of atoms, in line with a site of Mo along the normal, with 3 Se at 2.82 and 2.88 (×2) Å and 1 Mo at 3.68 Å. Its moments are opposed (a broken-symmetry state), so this isn't a true gap between multiplets."}, {"higher_by_eV": {"HSE06": 0.09}, "net_spin_μB": 2, "structure": "One Ca lies 2.13 Å beyond the sheet's outer plane of atoms, in a hollow, with 3 Se at 2.85 and 2.90 (×2) Å."}]}, {"charge": -1, "method": "HSE06", "net_spin_μB": 1, "structure": "One Ca lies 2.10 Å beyond the sheet's outer plane of atoms, in line with a site of Mo along the normal, with 3 Se at 2.85, 2.89 and 2.92 Å and 1 Mo at 3.72 Å.", "largest_moments_μB": ["Ca 0.74", "Mo 0.72", "Mo -0.63", "Mo 0.58", "Mo -0.35", "Mo -0.34", "Mo -0.09"], "Bader_charges_e": ["Ca +0.92"], "one_electron_levels_in_the_gap_eV": {"HSE06": ["0.15: up, filled, 73% on Mo, 27% on Se", "1.18: up, filled, 68% on Mo, 31% on Se", "1.46: up, filled, 73% on Ca, 16% on Se, 12% on Mo", "0.22: down, filled, 70% on Mo, 30% on Se", "1.28: down, filled, 69% on Mo, 29% on Se"], "r²SCAN+rVV10 with spin–orbit coupling": ["1.16: filled", "1.24: filled", "1.35: filled"]}, "charge_correction_eV": 0.7, "nearest_atoms": ["Ca 0.00 0.00 3.79", "Se -1.61 -0.95 1.64", "Se 0.06 1.95 1.66", "Se 1.84 -0.97 1.73", "Mo 0.20 -0.05 0.07"], "next_states_found": [{"higher_by_eV": {"HSE06": 0.08}, "net_spin_μB": 3, "structure": "One Ca lies 2.09 Å beyond the sheet's outer plane of atoms, in line with a site of Mo along the normal, with 3 Se at 2.84 and 2.91 (×2) Å and 1 Mo at 3.71 Å."}, {"higher_by_eV": {"HSE06": 0.11}, "net_spin_μB": 1, "structure": "One Ca lies 2.10 Å beyond the sheet's outer plane of atoms, in a hollow, with 3 Se at 2.83, 2.87 and 2.93 Å. Its moments are opposed (a broken-symmetry state), so this isn't a true gap between multiplets."}]}], "lowest_neutral_shapes_of_the_search": [{"method": "r²SCAN+rVV10, roughly, in the small cell", "above_the_lowest_eV": 0.0, "net_spin_μB": 2, "structure": "One Ca lies 2.05 Å beyond the sheet's outer plane of atoms, in line with a site of Mo along the normal, with 3 Se at 2.81, 2.85 and 2.87 Å and 1 Mo at 3.67 Å."}, {"method": "r²SCAN+rVV10, roughly, in the small cell", "above_the_lowest_eV": 0.07, "net_spin_μB": 2, "structure": "One Ca lies 2.05 Å beyond the sheet's outer plane of atoms, in a hollow, with 3 Se at 2.83 (×2) and 2.84 Å."}], "run_times": ["r²SCAN+rVV10 single point in our DFT code (48 atoms): 16 s on 4 vCPUs (AMD EPYC).", "r²SCAN+rVV10 rough relaxations of the search, up to eight in turn, in our DFT code, 17 runs (49 atoms): 74 to 4,159 s each on 4 vCPUs (AMD EPYC 9755).", "relaxations with a learned potential, and not DFT (49 atoms): 2 s on one shared H100.", "r²SCAN+rVV10 single point in our DFT code, 6 runs (108 to 109 atoms): 37 to 217 s each on 16 vCPUs (AMD EPYC, AMD EPYC 9755).", "r²SCAN+rVV10 relaxation in our DFT code, 13 runs (109 atoms): 104 to 540 s each on 16 vCPUs (AMD EPYC 9755, Intel Xeon 6975P-C, Intel Xeon Platinum 8259CL, Intel Xeon Platinum 8375C).", "HSE06 single point in our DFT code (108 atoms): 18 s on one H200.", "HSE06 relaxation in our DFT code, 18 runs (109 atoms): 12 to 48 s each on one H100.", "HSE06 search for a lower electronic state in our DFT code, 6 runs (109 atoms): 47 to 63 s each on one H100.", "r²SCAN+rVV10 search for a lower electronic state in our DFT code, 8 runs (109 atoms): 529 to 3,120 s each on 16 vCPUs (AMD EPYC 9755, Intel Xeon Platinum 8488C).", "screened hybrid single point in our DFT code (108 atoms): 23 s on one H200.", "screened hybrid single point with a search for a lower electronic state in our DFT code, 5 runs (109 atoms): 44 to 148 s each on one H100.", "rev-vdW-DF2 single point in our DFT code (108 atoms): 30 s on 16 vCPUs (AMD EPYC).", "rev-vdW-DF2 relaxation with a search for a lower electronic state in our DFT code, 5 runs (109 atoms): 89 to 684 s each on 16 vCPUs (AMD EPYC 9755, Intel Xeon 6975P-C).", "r²SCAN+rVV10 spin–orbit single point in our DFT code (108 atoms): 14 s on one H200.", "r²SCAN+rVV10 spin–orbit single point with a search for a lower electronic state in our DFT code, 4 runs (109 atoms): 22 to 75 s each on one H100."]}